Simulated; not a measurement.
{"formula": "NaClF2", "space_group": "R-3m", "property": "spin–orbit splittings at the band edges", "method": {"name": "r²SCAN with spin–orbit coupling", "program": "dft", "known_error": "In our tests on 11 semiconductors with no atom heavier than tellurium, r²SCAN's split-off energies were typically 5% under the measured ones (in Carrier and Wei, arXiv:cond-mat/0403409), while its gaps are usually too narrow, and its spin splittings have had only one test against measurement (Sakano et al., arXiv:1205.3005)."}, "notes": ["The bands, and so the gap, were made self-consistent with spin–orbit coupling, with no atom moved.", "The crystal has an inversion, which with time reversal keeps every level twofold, so no band's spins are split.", "Coordinates of k are in the reciprocal axes of the conventional cell.", "The remaining notes are on the crystal's structure and ground state.", "The gap of a halide in r²SCAN is typically 25 to 35% too narrow, by our tests."], "values": {"r²SCAN_gap_without_the_coupling_eV": 2.79, "r²SCAN_gap_with_the_coupling_eV": 2.75, "valence_top_at": "Γ", "conduction_bottom_at": "zone-boundary point k = (0, 0, 1.5)", "valence_spin_splitting_meV": 0, "valence_spin_splitting_coefficient_α_eV_Å": 0, "conduction_spin_splitting_meV": 0, "conduction_spin_splitting_coefficient_α_eV_Å": 0}, "structure": {"cell": {"a": 3.684, "c": 17.119}, "sites": [["Na", "3a", 0, 0, 0], ["Cl", "3b", 0, 0, 0.5], ["F", "6c", 0, 0, 0.3899]], "relaxed_in": "r²SCAN", "starting_structure": "a calculated one from the Open Quantum Materials Database"}, "ground_state": {"method": "r²SCAN", "program": "dft", "energy_above_hull_meV_per_atom": 9, "magnetic_order": "none"}, "notes_on_the_results": {"notes": ["Without the coupling, neither edge is a threefold level that lies clear of the other bands, so no split-off energy is given."]}, "run_times": {"this_property": ["r²SCAN+SOC single point with band energies (4 atoms, 196 k-points, with a search for the band edges over many further k-points): 8 s on 4 vCPUs (Intel Xeon)."]}}